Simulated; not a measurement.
{"formula": "KScGe2O6", "space_group": "C2/c", "property": "effective masses", "method": {"name": "r²SCAN without spin–orbit coupling or phonons, as the bare bands' conductivity masses, averaged over each edge's carriers at 300 K", "program": "The DFT code and BoltzTraP2 26.3.1", "known_error": "We have no test on bands as narrow as its holes', whose masses depend strongly on the functional, and whose real carriers often hop as small polarons, while in our tests the electrons' masses of 12 semiconductors were 8% off HSE06's."}, "notes": ["A carrier's mass is the harmonic mean over directions.", "The distance to the next band is the least at one k-point, among the states within 0.1 eV of the edge.", "Coordinates of k are in the reciprocal axes of the conventional cell.", "The remaining notes are on the crystal's structure and ground state.", "The gap in r²SCAN is typically 20 to 30% too narrow, by our tests."], "structure": {"cell": {"a": 10.275, "b": 9.45, "c": 5.618, "beta": 104.86}, "sites": [["K", "4e", 0, 0.1889, 0.25], ["Sc", "4e", 0, 0.6013, 0.25], ["Ge", "8f", 0.2163, 0.09, 0.7959], ["O", "8f", 0.1087, 0.4309, 0.1236], ["O", "8f", 0.1464, 0.2559, 0.728], ["O", "8f", 0.1492, 0.0128, 0.0259]], "relaxed_in": "r²SCAN", "starting_structure": "a calculated one from the Open Quantum Materials Database"}, "values": {"electron_mass_mₑ": 0.57, "electron_masses_by_direction_mₑ": {"at 11° from the normal to the ab plane": 0.46, "at 11° from a": 0.55, "along b": 0.78}, "electron_density_of_states_mass_mₑ": 0.56, "effective_density_of_conduction_states_at_300_K_per_cm3": 1.1e+19, "conduction_bottom_at": "Γ", "distance_to_the_next_conduction_band_eV": 1.12, "hole_mass_mₑ": 5.2, "hole_masses_by_direction_mₑ": {"along b": 4.1, "at 7° from the normal to the ab plane": 4.5, "at 7° from a": 9.1}, "hole_density_of_states_mass_mₑ": 5.0, "effective_density_of_valence_states_at_300_K_per_cm3": 2.8e+20, "valence_top_at": "zone-boundary point k = (1, 0, 0)", "distance_to_the_next_valence_band_eV": 0.03}, "ground_state": {"method": "r²SCAN", "program": "dft", "energy_above_hull_meV_per_atom": 0, "magnetic_order": "none"}, "run_times": {"this_property": ["r²SCAN single point with band energies, 5 runs (20 atoms, 40 k-points): from 5 s (bands at 66 k-points) to 49 s (bands at 297 k-points) on 16 vCPUs, summing to 1.8 min.", "BoltzTraP2, band interpolation and Boltzmann transport (20 atoms, 7 bands, 534 irreducible k-points): 6 s on 4 vCPUs (AMD EPYC).", "Together these used 29 vCPU-minutes."]}}